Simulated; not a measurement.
{"formula": "La4RuPd", "space_group": "C2/c", "property": "plasma frequency and Fermi velocity", "method": {"name": "r²SCAN", "program": "The DFT code and BoltzTraP2 26.3.1", "known_error": "In our tests on 28 metals, its plasma frequencies missed the measured ones by 13% in the median and were mostly too high, most of all in the magnets Fe and FeSn, at 1.7 and 2.6 times the measured."}, "notes": ["BoltzTraP2 interpolated the bands from 1256 irreducible k-points. The sums over the Fermi surface are at 300 K, without spin–orbit coupling. The plasma frequency is Drude's, unscreened. All electrons are taken to have one mean free path λ, which isn't calculated. Correlations that make electrons heavier are left out.", "These are the figures of the magnetic order that is given, and can change much with that order."], "caution": "The crystal's structure or ground state is in some doubt; see the notes after the results.", "structure": {"cell": {"a": 8.674, "b": 12.734, "c": 6.504, "beta": 102.46}, "sites": [["La", "8f", 0.106, 0.1658, 0.0247], ["La", "8f", 0.1882, 0.4175, 0.4397], ["Ru", "4e", 0, 0.0004, 0.25], ["Pd", "4e", 0, 0.6227, 0.25]], "relaxed_in": "r²SCAN", "starting_structure": "a calculated one from the Alexandria database"}, "values": {"plasma_frequency_eV": 2.02, "rms_fermi_velocity_1e5_m_per_s": 2.25, "resistivity_times_mean_free_path_1e-16_ohm_m2": 29.5, "lowest_plasma_frequency_eV": 1.86, "highest_plasma_frequency_eV": 2.2, "resistivity_times_mean_free_path_along_best_axis_1e-16_ohm_m2": 25.7, "resistivity_times_mean_free_path_along_worst_axis_1e-16_ohm_m2": 32.9, "spin_polarisation_of_current_percent": -5}, "ground_state": {"method": "r²SCAN", "program": "dft", "energy_above_hull_meV_per_atom": 37, "magnetic_order": "ferromagnetic"}, "notes_on_the_results": {"notes": ["The plasma frequency is 2.20 eV at 15° from the normal to the ab plane, 1.99 along b and 1.86 at 15° from a, with a root mean square of 2.02.", "The resistivity times λ is 25.7 × 10⁻¹⁶ Ω m² at 17° from the normal to the ab plane, 31.0 along b and 32.9 at 17° from a, with a harmonic mean of 29.5.", "The mean plasma frequency is 1.39 eV for the majority spin and 1.46 eV for the minority spin, which add in squares. In these sums the two spins have 0.43 and 0.47 states per eV and atom, with root-mean-square velocities of 2.25 and 2.25 × 10⁵ m/s. With one relaxation time, the current's spin polarisation is 5%, in favour of the minority spin.", "The remaining notes are on the crystal's structure and ground state.", "DFT often gives a metal weak moments that the real one lacks, so this one's may not be real."]}, "run_times": {"this_property": ["r²SCAN single point with band energies, 9 runs (12 atoms, 270 k-points, spin-polarised): from 82 s (bands at 67 k-points) to 2.5 min (bands at 320 k-points) on 16 vCPUs (AMD EPYC), summing to 19 min.", "BoltzTraP2, band interpolation and Boltzmann transport, 4 runs (12 atoms, 16 bands): from 6 s (172 irreducible k-points) to 13 s (1,256 irreducible k-points) on 4 vCPUs (AMD EPYC), summing to 32 s.", "Together these used 5.1 vCPU-hours."]}}